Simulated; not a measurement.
{"formula": "CuTaS3", "space_group": "Pnma", "property": "Seebeck coefficient against doping and temperature", "of": {"carriers": "electrons"}, "method": {"name": "Boltzmann equation at a constant relaxation time, on HSE06's bands with spin–orbit coupling, as our own script fitted them to its levels and r²SCAN's", "program": "The DFT code and BoltzTraP2 26.3.1", "known_error": "In our tests on 16 doped crystals with gaps under 1 eV in r²SCAN, it missed 66 measured coefficients by 20 μV/K in the median, and nine in ten by under 70."}, "notes": ["BoltzTraP2 interpolated the bands from 220 k-points that symmetry leaves distinct, and misses further points near the edges by about 1 meV.", "Each mass is that of one parabolic band with as many electrons and the same conductivity or Seebeck coefficient. Those are of the electrons alone, and count the undoped crystal's own among them.", "While one sign of carrier conducts, the coefficient depends on how the relaxation time changes with energy, and not on its length. The second set of values has scattering in proportion to the density of states, which in doped crystals missed measurements by more, nearly always falling short, and sometimes had the wrong sign.", "The highest power factor is sought among the dopings of 10¹⁷ to 10²¹ per cm³ that give the coefficient the carriers' own sign, and leave the Fermi level within 0.5 eV of the gap.", "Doping only moves the Fermi level in the static crystal's bands, which is crude at 10²¹ per cm³. Phonon drag and polarons are left out, and whether the crystal can be so doped or so heated isn't calculated.", "The remaining notes are on the crystal's structure and ground state.", "r²SCAN puts Cu's and Ag's filled d levels too high, so such a compound's gap is typically 0.6 to 1.1 eV too narrow, and can close."], "caution": "Some of these results are doubtful; see the notes after them.", "structure": {"cell": {"a": 9.555, "b": 3.509, "c": 11.871}, "sites": [["Cu", "4c", 0.2289, 0.25, 0.2138], ["Ta", "4c", 0.3937, 0.25, 0.8679], ["S", "4c", 0.2765, 0.25, 0.4011], ["S", "4c", 0.4196, 0.25, 0.0985], ["S", "4c", 0.4164, 0.25, 0.6765]], "relaxed_in": "r²SCAN", "starting_structure": "a measured one from the Crystallography Open Database"}, "values": {"net_doping_per_cm3": [1e+18, 1e+19, 1e+20, 1e+21], "seebeck_coefficient_microvolt_per_K": {"300 K": [-628, -430, -236, -57], "600 K": [-695, -497, -299, -108], "900 K": [-590, -532, -336, -143]}, "seebeck_coefficient_with_scattering_by_density_of_states_microvolt_per_K": {"300 K": [-589, -392, -206, -73], "600 K": [-684, -486, -291, -103], "900 K": [-592, -525, -329, -135]}, "seebeck_coefficient_by_axis_microvolt_per_K": {"a": {"300 K": [-575, -377, -180, -10], "600 K": [-632, -434, -235, -49], "900 K": [-141, -458, -269, -77]}, "b": {"300 K": [-641, -443, -248, -61], "600 K": [-704, -506, -308, -112], "900 K": [-661, -541, -343, -148]}, "c": {"300 K": [-610, -411, -214, -40], "600 K": [-668, -469, -271, -86], "900 K": [-356, -499, -306, -115]}}, "conductivity_over_relaxation_time_1e18_per_ohm_m_s": {"300 K": [0.02, 0.2, 1.9, 18], "600 K": [0.019, 0.19, 1.8, 17], "900 K": [0.021, 0.18, 1.8, 17]}, "conductivity_over_relaxation_time_by_axis_1e18_per_ohm_m_s": {"a": {"300 K": [0.011, 0.11, 0.96, 3.5], "600 K": [0.0064, 0.063, 0.59, 3.2], "900 K": [0.0074, 0.045, 0.43, 2.8]}, "b": {"300 K": [0.046, 0.46, 4.6, 49], "600 K": [0.048, 0.48, 4.8, 48], "900 K": [0.054, 0.48, 4.8, 48]}, "c": {"300 K": [0.0024, 0.023, 0.23, 1.4], "600 K": [0.0018, 0.018, 0.18, 1.4], "900 K": [0.0021, 0.016, 0.15, 1.3]}}, "undoped_seebeck_coefficient_microvolt_per_K": {"600 K": 104, "900 K": 27}, "undoped_seebeck_coefficient_with_scattering_by_density_of_states_microvolt_per_K": {"600 K": 236, "900 K": -17}, "undoped_seebeck_coefficient_by_axis_microvolt_per_K": {"a": {"600 K": 801, "900 K": 572}, "b": {"600 K": -387, "900 K": -248}, "c": {"600 K": 555, "900 K": 456}}, "undoped_conductivity_over_relaxation_time_1e18_per_ohm_m_s": {"600 K": 0.00017, "900 K": 0.012}, "undoped_conductivity_over_relaxation_time_by_axis_1e18_per_ohm_m_s": {"a": {"600 K": 0.00018, "900 K": 0.0099}, "b": {"600 K": 0.00029, "900 K": 0.023}, "c": {"600 K": 2.9e-05, "900 K": 0.002}}, "undoped_carriers_of_each_sign_per_cm3": {"600 K": 4000000000000000.0, "900 K": 3.1e+17}, "fermi_level_above_the_conduction_band_bottom_eV": {"300 K": [-0.13, -0.07, 0.0, 0.12], "600 K": [-0.3, -0.18, -0.06, 0.12], "900 K": [-0.49, -0.31, -0.13, 0.1]}, "conductivity_mass_in_electron_masses": {"300 K": [1.4, 1.4, 1.4, 1.6], "600 K": [1.5, 1.5, 1.5, 1.6], "900 K": [1.6, 1.6, 1.6, 1.6]}, "seebeck_mass_in_electron_masses": {"300 K": [2.8, 2.8, 2.8, 1.9], "600 K": [2.4, 2.4, 2.3, 2.0], "900 K": [2.1, 2.1, 2.1, 1.9]}, "highest_power_factor_over_relaxation_time_1e10_W_per_m_K2_s": {"300 K": 13, "600 K": 24, "900 K": 36}, "doping_at_that_power_factor_per_cm3": {"300 K": 3e+20, "600 K": 4e+20, "900 K": 7e+20}, "seebeck_coefficient_at_that_power_factor_microvolt_per_K": {"300 K": -157, "600 K": -172, "900 K": -168}, "gap_of_these_bands_eV": 1.15}, "ground_state": {"method": "r²SCAN", "program": "dft", "energy_above_hull_meV_per_atom": 0, "magnetic_order": "none"}, "notes_on_the_results": {"notes": ["The bands are r²SCAN's, corrected by a fit to HSE06's own levels at 50 k-points. Near the edges the fit misses a point that is left out of it by about 16 meV, on average.", "The bands have a gap of 1.15 eV, against a gap of 0.61 eV in r²SCAN with spin–orbit coupling.", "Within 0.3 eV of their bottom, the conduction bands have minima at Γ (one valley), at the zone-boundary point k = (0, 0, 0.5) (one valley, 0.01 eV higher), at Γ (one valley, 0.19 eV higher) and at Γ (one valley, 0.25 eV higher). Here k is in the reciprocal axes of the conventional cell. Near the valence band's top the fit misses one of HSE06's own levels by 50 meV. Valleys with a barrier of under 15 meV between them count as one.", "The undoped crystal's own electrons and holes change the coefficient by 10 μV/K or more up to 10¹⁸ per cm³ at 900 K, and the second set's often at heavier doping and lower temperature too. Those values hang on the gap, and on giving electrons and holes the same relaxation time.", "The undoped values hang on the gap, and the coefficient above all on the assumption that electrons and holes have the same relaxation time. At 900 K the two sets disagree even in its sign, so the bands alone don't settle it. At 600 K they hold only for a perfect crystal, since a real one's defects can outnumber so few carriers. At 600 K the coefficient can be tens of μV/K off, since the sums count no state over 18 kT from the Fermi level. At 300 K the gap is too wide for the sums to give them.", "The values without an axis are for grains of all orientations side by side. It can conduct under 5% as well along c as it does at best, so the coefficient there is of little use, and a few carriers of the other sign can set it."]}, "run_times": {"this_property": ["r²SCAN+SOC single point with band energies, 7 runs (20 atoms, 60 k-points): from 27 s (bands at 8 k-points) to 58 s (bands at 67 k-points) on 16 vCPUs (AMD EPYC), summing to 4.7 min.", "Gaussian-process model of a hybrid's correction to the bands, 4 runs: 2 s each on 4 vCPUs (AMD EPYC), summing to 8 s.", "HSE06+SOC single point with band energies, 6 runs (20 atoms, 12 k-points, light settings): from 78 s to 1.8 min (both of those: bands at 6 k-points) on 32 vCPUs (AMD EPYC), summing to 9.4 min.", "BoltzTraP2, band interpolation and Boltzmann transport (20 atoms, 18 bands, 220 irreducible k-points): 4 s on 4 vCPUs (AMD EPYC).", "BoltzTraP2, band interpolation and search for valleys (20 atoms, 18 bands, 220 irreducible k-points): 2 s on 4 vCPUs (AMD EPYC).", "Together these used 6.3 vCPU-hours."]}}